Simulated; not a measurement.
{"material": "amorphous SiO₂/largely crystalline HfO₂ with an oxide layer of 75% Ta and 25% B", "family": "dipole layers between amorphous silica and largely crystalline hafnia", "design": {"dopant": "Ta", "codopant": "B", "share": 25}, "added_cations_1e14_per_cm2": {"B": 1.81, "Ta": 5.44}, "method": "Learned potentials made this structure. NEP89 quenched the two films, and PET-MAD relaxed them, and then, with every mass set to 25 u, melted the middle of the stack at 5000 K, held it at 3200 K for 4.5 ps, cooled it to 1400 K in 9 ps and then to 100 K, and relaxed it. r²SCAN at 500 eV (PAW, Γ point, dipole correction) then relaxed it for up to 12 steps, towards 0.12 eV/Å. Atoms tagged 0 stayed where the potentials put them, and those tagged 2 moved as one body. The undoped stacks' and crystalline oxides' values were calculated beforehand in the DFT code, with the same PAW files. A threshold shift is the vacuum step of a blank, which is the same stack with a layer of HfO₂, less this stack's.", "check_against_measurements": "This method missed its check: for six elements, differences between mean shifts were 0.32 V off, where 0.25 was allowed and predicting no change gives 0.44. That supports a large change's direction, and not its size. The other quantities are unchecked.", "limits": "There is no silicon channel, gate metal or fixed charge, and the layer was put at the interface by hand. The potentials have no explicit long-range electrostatics. PET-MAD's energies favour large dipoles more than r²SCAN's do, so it probably exaggerates differences between layers. The slab's free faces can set its gap. The melt's height is fixed by an assumed volume for each oxide, which the added thickness mostly repeats.", "note": "This is one small glass. Its step scatters from glass to glass by 0.6 to 1.2 V, depending on the layer, so only the mean of many is a prediction. A state's shares are as the DFT code divides it among the atoms, and another division would give other shares.", "zero_of_the_shifts": "The blank only adds HfO₂ to HfO₂, which should shift nothing, yet its vacuum step lies 0.26 ± 0.05 V from that of the stack with no layer, for an unknown cause. So the zero of these shifts is unsure by about that much, and those from the blank were mostly more negative than the measured ones. This layer's mean shift is negative from the blank and positive from the stack with no layer, so the calculation doesn't show which way it moves a threshold.", "threshold_shift_of_all_cells_V": {"mean": -0.189, "standard_error": 0.071, "cells": 127, "mean_from_the_stack_with_no_layer": 0.075}, "r2SCAN": {"vacuum_step_hafnia_less_silica_eV": -1.259, "slab_gap_eV": 3.611, "highest_filled_state_shares": {"O": 0.95, "Si": 0.0, "Hf": 0.05, "B": 0.0, "Ta": 0.0}, "lowest_empty_state_shares": {"O": 0.33, "Si": 0.0, "Hf": 0.05, "B": 0.0, "Ta": 0.62}, "threshold_shift_V": 0.293, "largest_force_left_eV_per_angstrom": 0.107, "dopants": {"B": {"effective_coordination_number": 2.97, "oxygen_bond_angstrom": 1.37, "share_of_its_oxygens_on_Si": 0.5, "share_of_its_oxygens_on_Hf": 0.33}, "Ta": {"effective_coordination_number": 5.19, "oxygen_bond_angstrom": 1.945, "share_of_its_oxygens_on_Si": 0.25, "share_of_its_oxygens_on_Hf": 0.64}}, "Si_O_Si_bridges": 41, "oxygens_on_one_Si": 14, "O_O_bonds": 0}, "HSE06_on_that_structure": {"vacuum_step_hafnia_less_silica_eV": -1.351, "slab_gap_eV": 4.68}, "structure_from_the_learned_potentials": {"cell_angstrom": [10.5, 10.5, 29.0], "elements": "O Si Si Si O O O Si O O O O O O O Si O O Si Si O O Si O O Si O O Si O Si O Si O Si O O O Si O O O O O Si Si O O O Si O O O O Si O O Si O O O O O Si O Si O Si Si Si O O O O Hf O O O Hf Hf O Hf O Hf Hf O O Hf O O O O Hf O O O O Hf Hf O O O Hf O O Hf O O O O Hf O Hf Hf O O Hf Hf Hf O O O O O O O O O Hf O O Hf Hf Hf Hf O O O O Hf O O O O B Ta O O O Ta O O Ta O O Ta O O O B O O O O O O Ta O O Ta", "tags": "00010101100101010011101101110001011110000001000010010101011110101100010112121211111222221212111212222222112122211212121121221211112122121122211111111111111111111111111111", "positions_angstrom": [[7.743, 0.365, 5.358], [9.655, 6.299, 7.977], [7.18, 1.645, 6.233], [8.099, 6.912, 10.678], [1.966, 5.513, 5.56], [2.565, 4.289, 9.444], [10.245, 7.582, 7.192], [2.315, 8.564, 9.92], [2.259, 6.517, 15.011], [6.762, 8.245, 5.164], [7.498, 1.3, 7.811], [1.341, 9.704, 10.641], [8.402, 5.485, 7.326], [8.645, 7.682, 12.009], [0.429, 5.288, 7.898], [9.277, 1.614, 11.723], [3.124, 0.401, 6.584], [3.268, 7.054, 7.322], [5.51, 5.989, 13.572], [1.715, 5.368, 10.355], [1.805, 9.618, 14.353], [9.973, 4.476, 5.606], [5.007, 7.256, 10.711], [4.898, 6.558, 12.174], [5.882, 6.712, 7.151], [9.479, 4.654, 11.585], [6.593, 7.498, 10.425], [7.05, 10.149, 9.931], [1.796, 0.036, 7.454], [5.55, 1.588, 6.034], [4.544, 6.226, 7.909], [3.865, 8.457, 10.548], [3.195, 3.532, 8.001], [9.072, 6.968, 9.356], [5.109, 3.653, 15.306], [7.832, 1.153, 16.784], [9.452, 3.159, 12.178], [1.057, 1.199, 8.349], [6.973, 10.341, 8.36], [4.412, 6.795, 5.024], [4.245, 4.676, 7.527], [9.366, 8.758, 5.172], [4.045, 2.17, 8.11], [1.775, 6.993, 9.937], [7.913, 9.271, 5.753], [8.308, 4.665, 5.929], [7.144, 5.593, 5.125], [2.264, 9.379, 8.5], [2.045, 5.475, 12.033], [2.872, 6.86, 5.745], [5.365, 10.351, 8.002], [4.607, 6.255, 9.507], [7.734, 9.245, 7.401], [3.69, 7.473, 20.148], [6.051, 6.814, 5.539], [10.31, 1.384, 10.507], [7.751, 3.126, 5.903], [6.526, 10.065, 14.001], [3.486, 0.937, 12.691], [4.346, 4.523, 16.448], [10.465, 7.237, 14.43], [1.903, 3.441, 6.989], [8.109, 5.275, 10.983], [0.908, 4.65, 6.466], [0.176, 4.825, 10.494], [6.438, 0.551, 11.153], [0.64, 10.018, 6.483], [0.274, 8.526, 5.992], [4.538, 0.976, 7.152], [1.228, 0.783, 10.014], [1.712, 7.989, 5.354], [7.693, 1.547, 11.416], [3.024, 5.903, 18.409], [2.214, 5.787, 22.155], [10.119, 2.126, 19.83], [10.187, 2.292, 21.948], [8.787, 8.069, 18.901], [2.215, 9.288, 22.157], [2.113, 0.53, 18.278], [2.214, 3.99, 18.776], [6.069, 2.433, 18.252], [7.383, 7.398, 17.717], [3.265, 9.598, 19.15], [3.68, 9.286, 23.555], [6.345, 0.543, 22.453], [7.46, 2.294, 22.156], [4.932, 5.792, 21.971], [6.345, 7.541, 22.453], [5.036, 4.468, 13.874], [4.975, 0.54, 23.928], [7.143, 5.995, 13.555], [7.791, 4.043, 23.972], [10.08, 9.19, 19.789], [6.226, 7.461, 20.323], [6.124, 4.159, 20.338], [7.457, 9.293, 22.158], [0.865, 9.349, 18.168], [3.68, 2.286, 23.555], [8.937, 2.291, 23.536], [10.229, 7.542, 23.902], [7.789, 0.544, 23.971], [10.186, 5.79, 21.948], [3.679, 5.786, 23.553], [4.932, 9.292, 21.972], [0.988, 7.736, 20.27], [5.069, 9.078, 19.852], [2.532, 7.536, 23.971], [0.891, 0.544, 20.25], [2.532, 4.036, 23.971], [4.976, 7.538, 23.928], [1.1, 0.536, 22.436], [0.767, 4.13, 14.478], [1.043, 8.114, 16.037], [1.1, 4.036, 22.433], [0.561, 1.985, 17.921], [2.532, 0.536, 23.976], [4.923, 2.599, 19.914], [8.937, 5.79, 23.535], [3.983, 6.477, 16.388], [3.182, 2.169, 18.898], [10.231, 4.038, 23.904], [10.079, 9.572, 15.68], [10.228, 0.541, 23.903], [4.976, 4.04, 23.929], [0.816, 6.943, 17.599], [4.933, 2.293, 21.972], [5.829, 0.594, 20.223], [3.692, 4.24, 20.117], [7.233, 0.714, 18.611], [6.437, 9.383, 18.279], [2.215, 2.285, 22.157], [4.915, 5.885, 19.784], [1.1, 7.537, 22.433], [8.936, 9.291, 23.536], [3.526, 0.56, 14.685], [7.459, 5.792, 22.156], [6.669, 3.617, 15.835], [8.841, 0.342, 19.744], [7.79, 7.541, 23.97], [6.345, 4.042, 22.454], [10.185, 9.291, 21.948], [8.424, 2.724, 18.998], [2.929, 8.168, 16.926], [1.685, 4.061, 16.86], [8.185, 1.233, 15.485], [0.268, 0.213, 14.404], [9.307, 3.845, 16.683], [6.233, 10.095, 12.42], [4.998, 1.235, 10.835], [7.592, 3.689, 17.505], [0.793, 3.794, 20.128], [9.783, 0.496, 12.814], [2.213, 7.734, 18.782], [1.394, 1.661, 14.951], [8.162, 7.098, 15.932], [0.407, 3.021, 16.057], [5.075, 6.908, 14.826], [9.476, 1.672, 15.227], [2.627, 1.438, 10.525], [3.7, 1.185, 11.393], [5.151, 9.928, 14.793], [5.349, 6.907, 17.884], [4.469, 2.222, 15.112], [7.389, 0.877, 14.448], [7.405, 5.381, 18.156], [9.817, 5.585, 12.894], [1.128, 5.731, 13.689], [2.872, 0.365, 16.579], [7.57, 8.84, 14.179], [8.485, 7.239, 13.962]]}, "structure_after_r2SCAN": {"cell_angstrom": [10.5, 10.5, 29.0], "elements": "O Si Si Si O O O Si O O O O O O O Si O O Si Si O O Si O O Si O O Si O Si O Si O Si O O O Si O O O O O Si Si O O O Si O O O O Si O O Si O O O O O Si O Si O Si Si Si O O O O Hf O O O Hf Hf O Hf O Hf Hf O O Hf O O O O Hf O O O O Hf Hf O O O Hf O O Hf O O O O Hf O Hf Hf O O Hf Hf Hf O O O O O O O O O Hf O O Hf Hf Hf Hf O O O O Hf O O O O B Ta O O O Ta O O Ta O O Ta O O O B O O O O O O Ta O O Ta", "tags": "00010101100101010011101101110001011110000001000010010101011110101100010112121211111222221212111212222222112122211212121121221211112122121122211111111111111111111111111111", "positions_angstrom": [[7.743, 0.365, 5.358], [9.655, 6.299, 7.977], [7.18, 1.645, 6.233], [8.142, 6.953, 10.658], [1.966, 5.513, 5.56], [2.579, 4.299, 9.427], [10.245, 7.582, 7.192], [2.338, 8.593, 9.923], [2.435, 6.59, 14.92], [6.762, 8.245, 5.164], [7.498, 1.3, 7.811], [1.38, 9.741, 10.655], [8.402, 5.485, 7.326], [8.737, 7.758, 11.937], [0.429, 5.288, 7.898], [9.36, 1.676, 11.708], [3.124, 0.401, 6.584], [3.268, 7.054, 7.322], [5.663, 6.078, 13.509], [1.753, 5.406, 10.318], [2.007, 9.683, 14.294], [9.973, 4.476, 5.606], [5.053, 7.303, 10.675], [4.987, 6.639, 12.148], [5.882, 6.712, 7.151], [9.535, 4.711, 11.598], [6.639, 7.528, 10.375], [7.101, 10.157, 9.922], [1.796, 0.036, 7.454], [5.55, 1.588, 6.034], [4.544, 6.226, 7.909], [3.895, 8.489, 10.525], [3.195, 3.532, 8.001], [9.105, 6.988, 9.342], [5.299, 3.728, 15.21], [8.063, 1.31, 16.643], [9.499, 3.217, 12.19], [1.057, 1.199, 8.349], [6.973, 10.341, 8.36], [4.412, 6.795, 5.024], [4.245, 4.676, 7.527], [9.366, 8.758, 5.172], [4.045, 2.17, 8.11], [1.793, 7.029, 9.9], [7.913, 9.271, 5.753], [8.308, 4.665, 5.929], [7.144, 5.593, 5.125], [2.264, 9.379, 8.5], [2.162, 5.532, 11.956], [2.872, 6.86, 5.745], [5.365, 10.351, 8.002], [4.625, 6.275, 9.504], [7.734, 9.245, 7.401], [3.953, 7.562, 20.023], [6.051, 6.814, 5.539], [10.404, 1.49, 10.498], [7.751, 3.126, 5.903], [6.726, 10.14, 13.956], [3.577, 0.952, 12.622], [4.55, 4.581, 16.379], [10.652, 7.359, 14.333], [1.903, 3.441, 6.989], [8.161, 5.325, 10.999], [0.908, 4.65, 6.466], [0.219, 4.867, 10.495], [6.525, 0.595, 11.126], [0.64, 10.018, 6.483], [0.274, 8.526, 5.992], [4.538, 0.976, 7.152], [1.281, 0.81, 10.005], [1.712, 7.989, 5.354], [7.785, 1.585, 11.371], [3.248, 5.992, 18.303], [2.488, 5.882, 22.0], [10.352, 2.228, 19.69], [10.461, 2.387, 21.793], [9.029, 8.144, 18.785], [2.488, 9.383, 22.003], [2.348, 0.616, 18.184], [2.467, 4.062, 18.63], [6.303, 2.514, 18.106], [7.591, 7.484, 17.632], [3.511, 9.684, 19.025], [3.954, 9.382, 23.4], [6.618, 0.639, 22.298], [7.734, 2.39, 22.001], [5.206, 5.888, 21.816], [6.618, 7.637, 22.299], [5.182, 4.559, 13.796], [5.249, 0.636, 23.773], [7.29, 6.081, 13.496], [8.064, 4.139, 23.817], [10.32, 9.276, 19.644], [6.496, 7.55, 20.154], [6.382, 4.241, 20.189], [7.731, 9.388, 22.004], [1.095, 9.442, 18.028], [3.954, 2.381, 23.4], [9.211, 2.387, 23.381], [10.503, 7.637, 23.748], [8.063, 0.64, 23.816], [10.459, 5.886, 21.793], [3.953, 5.882, 23.398], [5.206, 9.387, 21.817], [1.236, 7.837, 20.133], [5.323, 9.163, 19.699], [2.806, 7.631, 23.817], [1.139, 0.648, 20.106], [2.806, 4.132, 23.816], [5.249, 7.633, 23.774], [1.374, 0.632, 22.281], [0.966, 4.2, 14.353], [1.232, 8.214, 15.954], [1.374, 4.132, 22.278], [0.805, 2.097, 17.794], [2.806, 0.632, 23.821], [5.175, 2.687, 19.771], [9.211, 5.886, 23.381], [4.155, 6.539, 16.285], [3.438, 2.248, 18.763], [10.504, 4.134, 23.749], [10.277, 9.699, 15.609], [10.501, 0.637, 23.749], [5.249, 4.136, 23.775], [1.044, 7.022, 17.495], [5.207, 2.389, 21.818], [6.101, 0.681, 20.074], [3.95, 4.328, 19.964], [7.48, 0.806, 18.456], [6.695, 9.474, 18.125], [2.489, 2.381, 22.003], [5.176, 5.962, 19.642], [1.373, 7.633, 22.279], [9.21, 9.386, 23.381], [3.736, 0.614, 14.608], [7.733, 5.887, 22.002], [6.869, 3.7, 15.694], [9.105, 0.436, 19.56], [8.064, 7.636, 23.815], [6.618, 4.138, 22.299], [10.459, 9.387, 21.793], [8.66, 2.822, 18.854], [3.141, 8.256, 16.817], [1.891, 4.202, 16.729], [8.403, 1.363, 15.337], [0.474, 0.301, 14.311], [9.519, 3.956, 16.534], [6.34, 10.142, 12.395], [5.089, 1.269, 10.786], [7.808, 3.769, 17.357], [1.064, 3.877, 19.987], [9.91, 0.54, 12.755], [2.471, 7.818, 18.666], [1.615, 1.736, 14.886], [8.366, 7.167, 15.851], [0.631, 3.122, 15.946], [5.253, 7.011, 14.756], [9.692, 1.791, 15.074], [2.708, 1.444, 10.464], [3.786, 1.205, 11.326], [5.371, 10.006, 14.784], [5.542, 7.029, 17.759], [4.665, 2.297, 14.979], [7.582, 0.978, 14.331], [7.563, 5.453, 18.023], [9.917, 5.659, 12.887], [1.278, 5.831, 13.61], [3.112, 0.436, 16.494], [7.789, 8.935, 14.127], [8.658, 7.305, 13.889]]}, "run_times": ["melt and quench of 2 cells with the learned potential PET-MAD, 64 runs (170 atoms): 2,229 to 7,857 s each on 4 vCPUs (AMD EPYC, Intel Xeon).", "r²SCAN relaxation, 128 runs (170 atoms): 117 to 1,176 s each on 16 vCPUs (AMD EPYC, Intel Xeon).", "HSE06 single point, 4 runs (170 atoms): 427 to 1,407 s each on 16 vCPUs (AMD EPYC, Intel Xeon)."]}